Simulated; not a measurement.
{"material": "amorphous Hf₅₁Al₄₉ oxide", "nominal_atomic_percent": {"Al": 17.79, "Hf": 18.51, "O": 63.7}, "how_its_cells_were_made": "The learned potential PET-MAD-S 1.6 cooled 6 melts of about 101 atoms (starting temperature 4100 to 4500 K) at 91 to 98 K/ps, with its pressure corrected to DFT's, to 45% of their starting temperature, and then to 300 K in a few ps. VASP, in r²SCAN+rVV10 without spin, then relaxed each glass's atoms and volume at 0 K. Springs kept the hot anions from pairing. So fast a quench leaves more disorder than a real glass has, and the composition may really crystallise or unmix.", "cell": "Number 3 of 6. One cell's values scatter about the glass's.", "atoms_in_the_cell": {"Al": 18, "Hf": 19, "O": 65}, "structure": {"method": "A learned potential's quench, last relaxed in r²SCAN+rVV10 by our DFT code.", "cubic_cell_side_angstrom": 10.629, "positions_angstrom": {"Al": [[9.64, 5.88, 8.51], [5.54, 2.98, 5.27], [10.37, 3.12, 6.43], [10.37, 8.24, 2.46], [1.48, 2.84, 8.71], [7.39, 8.08, 8.84], [8.14, 1.39, 4.73], [1.27, 2.15, 1.1], [4.46, 1.83, 8.17], [1.14, 10.43, 2.98], [5.24, 7.9, 4.78], [7.44, 6.51, 3.59], [7.09, 5.72, 6.62], [2.21, 6.14, 8.1], [5.95, 10.59, 6.64], [7.4, 2.7, 7.29], [2.71, 7.78, 5.98], [9.31, 3.02, 9.82]], "Hf": [[4.43, 4.11, 2.78], [0.36, 5.53, 0.49], [9.0, 1.04, 1.7], [2.61, 6.8, 2.84], [5.63, 6.84, 1.4], [6.07, 10.09, 10.31], [3.43, 4.5, 10.25], [2.1, 10.0, 8.3], [6.3, 2.58, 10.54], [2.92, 1.11, 5.54], [9.96, 8.94, 10.06], [10.41, 9.45, 6.09], [4.68, 7.8, 8.36], [8.47, 4.12, 2.54], [2.96, 9.35, 0.68], [7.9, 9.18, 4.32], [2.46, 4.2, 5.78], [10.13, 6.39, 5.08], [3.95, 1.22, 2.27]], "O": [[2.92, 2.95, 1.75], [6.22, 1.45, 7.62], [2.75, 4.83, 3.93], [10.3, 4.37, 1.9], [8.77, 2.51, 6.12], [4.08, 2.32, 4.11], [6.5, 6.73, 7.97], [2.53, 8.04, 7.83], [8.04, 9.51, 9.78], [9.76, 9.76, 1.34], [3.66, 6.2, 9.2], [2.7, 0.25, 3.72], [3.77, 7.65, 1.29], [4.72, 3.33, 9.27], [5.44, 2.47, 1.73], [1.36, 9.37, 10.08], [6.13, 9.44, 5.26], [8.64, 5.3, 4.2], [4.02, 2.82, 6.46], [1.58, 8.83, 2.18], [6.2, 9.36, 8.1], [7.77, 2.93, 8.98], [5.09, 1.07, 9.76], [9.51, 4.78, 9.88], [2.31, 4.26, 8.07], [0.42, 4.66, 5.81], [8.76, 2.39, 3.4], [0.89, 7.69, 5.88], [0.71, 6.22, 8.97], [9.0, 7.42, 8.98], [6.48, 4.03, 6.55], [10.55, 9.56, 3.94], [3.9, 9.39, 9.48], [0.39, 1.33, 2.48], [4.78, 10.18, 1.38], [6.05, 3.98, 3.9], [10.63, 9.74, 8.11], [6.07, 7.89, 10.26], [10.28, 1.81, 0.1], [8.15, 3.07, 0.83], [7.27, 5.74, 1.99], [3.4, 7.97, 4.32], [2.38, 0.65, 1.06], [5.02, 4.9, 0.79], [2.53, 1.44, 8.48], [9.01, 8.01, 5.78], [6.57, 6.63, 5.17], [1.74, 10.2, 6.23], [2.27, 5.62, 1.07], [4.5, 7.89, 6.42], [10.31, 7.36, 0.81], [4.59, 6.1, 3.0], [0.6, 6.75, 3.36], [10.44, 2.88, 8.2], [2.78, 6.03, 6.41], [1.56, 3.44, 10.38], [8.87, 5.54, 6.97], [8.8, 7.69, 3.24], [7.25, 0.82, 0.53], [4.16, 0.24, 6.92], [6.44, 1.46, 5.23], [1.33, 2.35, 5.89], [7.93, 0.14, 3.22], [6.27, 7.97, 3.13], [8.73, 10.58, 5.67]]}}, "density": {"method": "The volume that VASP's r²SCAN+rVV10 gave after the learned potential's quench.", "known_error": "It was 4% from the measured density (root mean square) in 45 oxide glasses and dense films.", "g_per_cm3": 6.8}, "thermal_conductivity": {"method": "Calculated by the harmonic theory of Allen and Feldman, in r²SCAN+rVV10 without spin, by our plane-wave PAW DFT code. That relaxed the cell's atoms again at its volume, to 0.003 eV/Å, and found its force constants by perturbation theory, at 500 eV and Γ. They were interpolated to 4×4×4 wavevectors, with the long-ranged forces of the Born charges. A mode's diffusivity sums its couplings to the others by the heat flux, and we gave that sum's delta function a Gaussian's standard deviation of 1.3 meV, which is four spacings of the lower half of the modes. The modes have Bose–Einstein statistics, and the structure is frozen at every temperature. Anharmonicity, the long free paths of sound waves, any electrons' heat and a film's interfaces are left out.", "known_error": "It usually reads low, and it failed its check on films. For about 55 bulk oxide glasses at room temperature, it gave a median 0.8 of the measured value, and 0.65 to 1.1 for eight in ten. About a quarter of those were measured as diffusivities, which we multiplied by our own heat capacities. For 19 oxide and nitride films the median was 0.8 too, but that range was 0.5 to 1.6, and it predicted the changes between one laboratory's films no better than assuming none. In–Zn and In–Ga–Zn oxides read 0.45 to 0.75, and no oxide of Hf or Zr could be checked. Other temperatures are nearly unchecked, and the cold values can be much lower still, as Si₃N₄'s was at 100 K.", "at_300_k_w_per_m_k": 0.861, "along_x_y_and_z_at_300_k_w_per_m_k": [0.915, 0.878, 0.788], "by_temperature_w_per_m_k": {"100 K": 0.36, "150 K": 0.533, "200 K": 0.673, "250 K": 0.781, "300 K": 0.861, "400 K": 0.964, "500 K": 1.02, "600 K": 1.06}}, "dielectric_response": {"method": "Perturbation theory in r²SCAN+rVV10 by our DFT code, on a shifted 2×2×2 mesh, with the ions' part from the harmonic modes at Γ. One soft mode can dominate that part in a cell.", "known_error": "These weren't themselves checked against measurements. In 356 oxide cells both constants were a median 2% above those of a method in VASP, whose static constant erred by about 25% against measured oxides. That one was 1.6 to 1.8 times too high for five of nine films with much La or Zr, and only 0.4 to 0.6 of the four highest measured constants, those of Nb₂O₅, SrTa₂O₆, LaLuO₃ and a bismuth borate.", "electronic_dielectric_constant": 3.65, "static_dielectric_constant": 14.2, "mean_born_charges_e": {"Al": 2.95, "Hf": 4.78, "O": -2.21}}, "run_times": ["r²SCAN+rVV10 relaxation, perturbation theory with a field and Allen–Feldman sums in our DFT code (102 atoms): 692 s on 16 vCPUs (AMD EPYC)."]}